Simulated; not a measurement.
{"formula": "MgMnSe2", "space_group": "Pna2_1", "property": "electric field gradients and quadrupole couplings", "method": {"name": "r²SCAN+rVV10", "program": "dft", "known_error": "In our tests on 74 crystals, none a known magnet or with a U, 83 quadrupole couplings lay typically 10% from the measured ones, but small ones can be far off, and in four salts with nearly degenerate d orbitals Fe's Mössbauer splittings were mostly 1.6 to 3 times too large."}, "notes": ["The gradients are for atoms at rest. Vzz is the tensor's principal value of largest size. A coupling is the size of eQVzz/h, for the isotope's tabulated quadrupole moment Q (Stone, IAEA, INDC(NDS)-0833, 2021). A site's number counts its element's sites in the structure's order.", "The gradients are those of the magnetic state, whose order, uneven filling of the orbitals or slight distortion can give a site a gradient or an asymmetry that the structure's symmetry forbids. Where it makes a site's atoms differ, the largest is given. An NQR line leaves out the hyperfine field of that order, which would split it.", "The remaining notes are on the crystal's structure and ground state.", "Without a U, the gap in r²SCAN+rVV10 of a compound with moments on an open d shell can be several times too narrow.", "r²SCAN+rVV10 can choose the wrong magnetic order, or give one to a crystal that really has none."], "caution": "Some of these results are doubtful; see the notes after them.", "values": {"sites": {"Mg": {"Vzz_1e21_V_per_m2": 0.088, "asymmetry": 0.52, "isotope": "25Mg", "quadrupole_coupling_size_MHz": 0.424, "highest_NQR_line_MHz": 0.121}, "Mn": {"Vzz_1e21_V_per_m2": -0.067, "asymmetry": 0.25, "Vzz_axis": "at 36° to its shortest bond (to Se)", "isotope": "55Mn", "quadrupole_coupling_size_MHz": 0.534, "highest_NQR_line_MHz": 0.158}, "Se1": {"Vzz_1e21_V_per_m2": 1.57, "asymmetry": 0.96}, "Se2": {"Vzz_1e21_V_per_m2": 1.53, "asymmetry": 0.92}}}, "structure": {"cell": {"a": 7.206, "b": 8.333, "c": 6.767}, "sites": [["Mg", "4a", 0.0847, 0.1244, 0], ["Mn", "4a", 0.082, 0.6255, -0.001], ["Se", "4a", 0.0801, 0.6227, 0.6258], ["Se", "4a", 0.0864, 0.1274, 0.6199]], "relaxed_in": "r²SCAN+rVV10", "starting_structure": "a guess, made by putting other elements into another crystal's structure, and relaxing or resizing it with learned potentials"}, "ground_state": {"method": "r²SCAN+rVV10", "program": "dft", "energy_above_hull_meV_per_atom": 28, "magnetic_order": "antiferromagnetic"}, "notes_on_the_results": {"notes": ["By Löwdin's projections, Mn's d orbitals hold 5.36 electrons, and dxy + dx²−y² − (dxz + dyz)/2 − dz² is 0.00, with z along the axis of Vzz. These counts move charge from anions to cations, so they compare only between sites with like neighbours, and to about 0.03 electron. A positive imbalance makes Vzz more positive, but uneven p orbitals, which aren't counted, often outweigh it.", "Where the asymmetry is near 1, Vzz's sign and axis say little."]}, "run_times": {"this_property": ["r²SCAN+rVV10 single point with electric field gradients (16 atoms, 96 k-points, spin-polarised): 72 s on 16 vCPUs (Intel Xeon).", "r²SCAN+rVV10 single point (16 atoms, 96 k-points, spin-polarised): 1.9 min on 16 vCPUs (AMD EPYC).", "Together these used 50 vCPU-minutes."]}}